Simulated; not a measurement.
{"formula": "RhSi", "space_group": "P2_13", "property": "plasma frequency and Fermi velocity", "method": {"name": "r²SCAN", "program": "The DFT code and BoltzTraP2 26.3.1", "known_error": "In our tests on 28 metals, its plasma frequencies missed the measured ones by 13% in the median and were mostly too high, most of all in the magnets Fe and FeSn, at 1.7 and 2.6 times the measured."}, "notes": ["BoltzTraP2 interpolated the bands from 121 irreducible k-points. The sums over the Fermi surface are at 300 K, without spin–orbit coupling. The plasma frequency is Drude's, unscreened. All electrons are taken to have one mean free path λ, which isn't calculated. Correlations that make electrons heavier are left out.", "The remaining notes are on the crystal's structure and ground state.", "A real form can lie above another if it is made at high pressure or temperature. DFT can also misrank two forms, as r²SCAN puts rutile above anatase, and hcp Co above bcc."], "caution": "Some of these results are doubtful; see the notes after them.", "values": {"plasma_frequency_eV": 1.44, "rms_fermi_velocity_1e5_m_per_s": 2.85, "resistivity_times_mean_free_path_1e-16_ohm_m2": 77.2}, "measured": ["The measured plasma energy is 1.39 ± 0.08 eV, from 10 to 295 K, by optical reflectivity, on a single crystal (Maulana et al., arXiv:1911.11538, 2019).", "Measured: plasma energy 1.39 eV (Drude fit to the optical conductivity from reflectivity)."], "structure": {"cell": {"a": 4.682}, "sites": [["Rh", "4a", 0.0974, 0.0974, 0.0974], ["Si", "4a", 0.408, 0.408, 0.408]], "relaxed_in": "r²SCAN", "starting_structure": "a calculated one from the Materials Project"}, "ground_state": {"method": "r²SCAN", "program": "dft", "energy_above_hull_meV_per_atom": 39, "magnetic_order": "none"}, "notes_on_the_results": {"notes": ["In this method it has few carriers, whose number rests on a slight overlap of the bands, so these figures are only rough.", "The remaining notes are on the crystal's structure and ground state.", "The crystal lies 39 meV per atom above another structure of this formula, one from the Materials Project in space group Pnma."]}, "run_times": {"this_property": ["r²SCAN single point with band energies, 2 runs (8 atoms, 432 k-points): 10 s (bands at 48 k-points) and 10 s (bands at 121 k-points) on 4 vCPUs (AMD EPYC).", "r²SCAN single point with band energies (8 atoms, 432 k-points, bands at 320 k-points): 9 s on 16 vCPUs (AMD EPYC).", "BoltzTraP2, band interpolation and Boltzmann transport, 2 runs (8 atoms, 4 bands): 3 s (48 irreducible k-points) and 3 s (121 irreducible k-points) on 4 vCPUs (AMD EPYC).", "Together these used 4.1 vCPU-minutes."]}}